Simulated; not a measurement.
{"formula": "Sr2PdCuAs4", "space_group": "Amm2", "property": "electric field gradients and quadrupole couplings", "method": {"name": "r²SCAN", "program": "dft", "known_error": "In our tests on 74 crystals, 83 quadrupole couplings of various elements lay typically 10% from the measured ones, and within 25% four times in five, though small ones can be far off."}, "notes": ["The gradients are for atoms at rest. Vzz is the tensor's principal value of largest size. A coupling is the size of eQVzz/h, for the isotope's tabulated quadrupole moment Q (Stone, IAEA, INDC(NDS)-0833, 2021). A site's number counts its element's sites in the structure's order."], "caution": "Some of these results are doubtful; see the notes after them.", "values": {"sites": {"Sr1": {"Vzz_1e21_V_per_m2": 1.73, "asymmetry": 0.12, "isotope": "87Sr", "quadrupole_coupling_size_MHz": 12.7, "highest_NQR_line_MHz": 2.12}, "Sr2": {"Vzz_1e21_V_per_m2": 1.07, "asymmetry": 0.82, "isotope": "87Sr", "quadrupole_coupling_size_MHz": 7.9, "highest_NQR_line_MHz": 1.24}, "Pd": {"Vzz_1e21_V_per_m2": null}, "Cu": {"Vzz_1e21_V_per_m2": 1.28, "asymmetry": 0.44, "Vzz_axis": "along a", "isotope": "63Cu", "quadrupole_coupling_size_MHz": 6.83, "highest_NQR_line_MHz": 3.52}, "As1": {"Vzz_1e21_V_per_m2": -16.5, "asymmetry": 0.03, "isotope": "75As", "quadrupole_coupling_size_MHz": 124, "highest_NQR_line_MHz": 61.9}, "As2": {"Vzz_1e21_V_per_m2": 25.1, "asymmetry": 0.44, "isotope": "75As", "quadrupole_coupling_size_MHz": 189, "highest_NQR_line_MHz": 97.5}, "As3": {"Vzz_1e21_V_per_m2": 24.4, "asymmetry": 0.33, "isotope": "75As", "quadrupole_coupling_size_MHz": 184, "highest_NQR_line_MHz": 93.4}, "As4": {"Vzz_1e21_V_per_m2": -15.1, "asymmetry": 0.35, "isotope": "75As", "quadrupole_coupling_size_MHz": 114, "highest_NQR_line_MHz": 58.0}}}, "structure": {"cell": {"a": 4.606, "b": 4.471, "c": 16.806}, "sites": [["Sr", "2a", 0, 0, 0], ["Sr", "2b", 0.5, 0, 0.2117], ["Pd", "2a", 0, 0, 0.7912], ["Cu", "2b", 0.5, 0, 0.4252], ["As", "2a", 0, 0, 0.361], ["As", "2a", 0, 0, 0.6393], ["As", "2b", 0.5, 0, 0.5704], ["As", "2b", 0.5, 0, 0.8572]], "relaxed_in": "r²SCAN", "starting_structure": "a calculated one from the Open Quantum Materials Database"}, "ground_state": {"method": "r²SCAN", "program": "dft", "energy_above_hull_meV_per_atom": 23, "magnetic_order": "none"}, "notes_on_the_results": {"notes": ["In 10²¹ V/m², Vzz comes out as +3.43 (asymmetry 0.99) at Pd. That isn't given as a value, since it's what is left of large parts that cancel, on which our codes have disagreed.", "By Löwdin's projections, Cu's d orbitals hold 9.69 electrons, and dxy + dx²−y² − (dxz + dyz)/2 − dz² is +0.02, with z along the axis of Vzz. These counts move charge from anions to cations, so they compare only between sites with like neighbours, and to about 0.03 electron. A positive imbalance makes Vzz more positive, but uneven p orbitals, which aren't counted, often outweigh it.", "At Sr1, Sr2, As1, As2, As3 and As4, a coarser mesh of k-points may change the gradient by up to a quarter, or by 0.04 × 10²¹ V/m² where it is small.", "Where the asymmetry is near 1, Vzz's sign and axis say little."]}, "run_times": {"this_property": ["r²SCAN single point with electric field gradients, 2 runs (8 atoms): 26 s (1,050 k-points) and 41 s (2,400 k-points) on 16 vCPUs (AMD EPYC).", "r²SCAN single point (8 atoms, 540 k-points): 67 s on 4 vCPUs (AMD EPYC).", "Together these used 22 vCPU-minutes."]}}